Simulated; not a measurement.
{"formula": "Ca3WO6", "space_group": "P2_1/c", "property": "point defect", "of": {"defect": "Cl on O's site", "site": ["O", "4e", 0.2609, 0.7251, 0.4279]}, "method": {"name": "r²SCAN supercell at one k-point, searched from several starting structures in PBEsol, relaxed in VASP, given its energies by single points in our DFT code, corrected for its size, and set against HSE06's band edges, with VASP's changes of energy in a larger supercell of 200 atoms", "program": "VASP 6.6.1 for the supercells' structures, with our DFT code for their energies, our DFT code for the band edges and the permittivity, and pydefect 0.10.1 for the correction", "known_error": "Twenty donors' levels were 0.15 eV from measured ones on average, but the seven deeper than 0.1 eV were 0.4 off and the worst 1.4; formation energies were 0.5 eV off for Schottky and Frenkel pairs, nearly all in halides, and a like calculation of neutral oxygen vacancies was 0.8 eV off; those tests had no larger supercell. All those tests but the oxygen vacancies' had VASP's energies for the supercells, and not our DFT code's. The cells weren't relaxed again in our DFT code, which would usually change the energies only slightly. A capture's relaxation and emission peak are more sensitive to that."}, "notes": ["Only the nearest neighbours are listed, so longer bonds may be left out. An element's sites are numbered in the order in which the structure lists them. In such a compound of W, HSE06's gap may be too wide as well as too narrow, and the levels' depths err with it. The edges' error also passes into the formation energies of charged states, and of those with a shallow or localised carrier.", "The remaining notes are on the crystal's structure and ground state.", "A real form can lie above another if it is made at high pressure or temperature. DFT can also misrank two forms, as r²SCAN puts rutile above anatase, and hcp Co above bcc.", "In a wide-gap oxide of Ti, V, Nb, Ta, Mo or W, the gap in r²SCAN is typically 0 to 15% below the measured edge of absorption, by our tests."], "caution": "Some of these results are doubtful; see the notes after them.", "structure": {"cell": {"a": 5.527, "b": 5.814, "c": 9.693, "beta": 124.47}, "sites": [["Ca", "2a", 0, 0, 0], ["Ca", "4e", 0.2265, 0.0586, 0.7431], ["W", "2d", 0.5, 0, 0.5], ["O", "4e", 0.1658, 0.1755, 0.4496], ["O", "4e", 0.2609, 0.7251, 0.4279], ["O", "4e", 0.3912, 0.0545, 0.2753]], "relaxed_in": "r²SCAN", "starting_structure": "a measured one from the Crystallography Open Database"}, "values": {"host_band_gap_eV": 4.68, "stable_charges": [1, 0], "further_charges_may_be_stable": true, "transition_levels": [{"charges": "+1/0", "above_valence_band_eV": 3.86, "below_conduction_band_eV": 0.82, "kind": "electron localised at the defect"}], "formation_energy_with_fermi_level_at_valence_band_top_eV": {"+1": -2.08, "0": 1.78}, "formation_energy_with_fermi_level_in_mid_gap_eV": 0.26, "growth_for_these_energies": {"favours_the_defect": "most", "chemical_potentials_from_elements_at_0_K_eV": {"Cl": -2.83, "O": -3.76}, "in_equilibrium_with": ["elemental W", "solid CaO from the Materials Project", "solid Ca₃WO₅Cl₂ from the Materials Project"]}, "unpaired_electrons": {"+1": 0, "0": 1}, "capture_of_a_carrier": {"charge_before": 0, "captures": "hole", "zero_phonon_line_eV": 3.86, "relaxation_energy_eV": 0.95, "mean_phonon_energy_meV": 82, "huang_rhys_factor": 11.7, "classical_barrier_to_nonradiative_capture_eV": 2.21, "emission_peak_if_radiative_eV": 2.9, "emission_width_at_300_K_eV": 0.69}}, "ground_state": {"method": "r²SCAN", "program": "our DFT code", "energy_above_hull_meV_per_atom": 8, "magnetic_order": "none"}, "notes_on_the_results": {"notes": ["Charges from +1 to −1 were calculated, in a supercell of 80 atoms whose images lie 11.1 Å apart. There, at one mean-value k-point, away from Γ, VASP relaxed 38 defect structures with PBEsol, and then, with r²SCAN, the best at each charge that the defect held. A relaxation stops, often at its first step in the second functional, once it is predicted to gain under 4 meV more in the first or 8 meV in the second, and that gain is counted. One that runs out of steps may have up to 50 meV left. The size correction (after Kumagai and Oba) uses a static permittivity of 19 to 33 by axis. Each of three sites of O had its own search through the charges. The numbers here are for the site O2, on which the defect costs least in r²SCAN, to within 0.05 eV, at a charge of 0.", "Aligned by the mean electrostatic potential, HSE06's valence-band top lies 0.73 eV below r²SCAN's, and its conduction-band bottom 0.42 eV above r²SCAN's, whose gap is 3.53 eV with the supercell's settings. These values leave out spin–orbit coupling, which narrows the ground state's gap by 0.07 eV. Unless it is said below, a deep level stays put while those edges move, so its depth changes by that edge's shift.", "The formation energies and levels are from single points in our DFT code with r²SCAN, at the same k-point, on the structures that VASP relaxed: the perfect cell's and the defect's at a charge of +1, and also as the trapped electron distorts it. The elements' energies are our DFT code's too, as the chemical potentials are. The structures, the spins, the orbitals that decide which states count, the changes in the larger supercell and the relaxation that follows a capture are VASP's. So are r²SCAN's own gap and band edges above, and the energy by which the perfect crystal traps a carrier, which therefore compares only roughly with the energies here. Any other structure's energy is VASP's, plus the two codes' difference at the nearest of those charges.", "With r²SCAN, VASP also relaxed the states that are stable or nearly so in a larger supercell, of 200 atoms whose images lie 14.8 Å apart, and corrected them likewise. That changed their energies by −0.13 eV at +1 and −0.08 eV at 0 with the electron trapped. The results include those changes, while the structures, the relaxation that follows a capture and any other state's energy are the first cell's. Counting from the valence-band top, the first cell alone gave (+1/0) at 3.81 eV. A still larger cell might move the formation energy by up to as much again, either way.", "At the level (+1/0) the electron is localised on a single W (one with 1 Cl and 5 O neighbours). Its energy is taken from the orbital that it fills, in the distorted cell with that orbital empty, since r²SCAN would spread it out, and moves with the conduction-band bottom from r²SCAN to HSE06. It isn't known whether the defect can turn negative, since no starting structure put a second electron into the first one's distortion.", "At a charge of +1, it has 1 W at 2.52 Å, 4 Ca at 2.56 to 2.88 Å and 5 O at 2.87 to 3.08 Å, where O had 1 W at 1.94 Å, 4 Ca at 2.33 to 2.98 Å and 5 O at 2.70 to 3.26 Å, and lies 0.3 Å off the site. At a charge of 0 the defect has the localised electron. 71% of its orbital is on one W. The W's 5 bonds to O, of 1.79 to 1.90 Å, lengthen by between 0.01 and 0.08 Å, and its bond to Cl, of 2.52 Å, lengthens by 0.01 Å.", "At a charge of 0 the defect can capture a hole from the valence-band top, which frees 3.86 eV. The atoms then move, by 1.4 amu^½ Å in mass-weighted distance, and give 0.95 eV to phonons, so the emission peaks at 2.90 eV. Of that relaxation, 0.35 eV is the correction for the cell's size, mostly for the ions' polarisation beyond it. The motion and its forces are only those within the cell. By the forces that set off that motion, the phonons' mean energy is 82 meV, and so the Huang–Rhys factor is 12. That makes the band 0.66 eV wide at half its height in the cold, and 0.69 eV at 300 K. The two states' parabolas cross 2.2 eV up, which is the classical barrier to capture without light. Any error in HSE06's gap passes into these energies. Stiff modes rule the phonons' mean energy, so the Huang–Rhys factor is a lower bound. The hole is taken from its band's edge, though by this method it first traps itself in this crystal, by 0.90 eV, which would lower the zero-phonon line by as much. In our tests in GaN, this method's emission peaks were 0.15 to 0.9 eV too low.", "At a charge of −1 the extra electrons spread widely from each of the search's usual starting structures that settled in PBEsol, whose conduction band lies too low. So four distorted starting structures were relaxed again at a k-point where that band lies 0.12 eV higher. None gave a settled structure with those electrons localised in the gap. A DX centre isn't ruled out.", "The levels on the other sites are only for information, and are from r²SCAN's energies in the first supercell, counted from HSE06's valence-band top. On O3 it costs 0.22 eV more in mid-gap, and has (+1/0) at 3.93 eV. On O1 it costs 0.40 eV more in mid-gap, and has (+1/0) at 3.76 eV.", "By this method an electron also traps itself in the perfect crystal, by 0.46 eV, so no more than the rest of its depth binds it to the defect.", "Cl₂ and O₂ are taken as no richer than at 1000 K and 1 bar, and all else is at 0 K. With the Fermi level less than 2.08 eV above the valence-band top its energy is below zero, so it would form until it had pushed the Fermi level back. The supercell's shape and volume were held, and the strain around this Cl reaches its images, so the formation energies may be too high or too low.", "The remaining notes are on the crystal's structure and ground state.", "The crystal lies 8 meV per atom above another structure of this formula, one from the Materials Project in space group R-3."]}, "run_times": {"this_property": ["Our DFT code, r²SCAN single point (20 atoms, 36 k-points): 11 s on 4 vCPUs (Intel Xeon Platinum 8488C).", "Our DFT code, HSE06 single point with band energies (20 atoms, 24 k-points, bands at 6 k-points): 92 s on 16 vCPUs (Intel Xeon).", "Our DFT code, r²SCAN single point with band energies (20 atoms, 72 k-points, bands at 4 k-points): 17 s on 4 vCPUs (Intel Xeon).", "Our DFT code, r²SCAN DFPT Γ-point phonons, permittivity and Born charges with their ground state (20 atoms, 36 k-points, further k-points of its own for the field's response): 55 s on 16 vCPUs (AMD EPYC).", "pydefect, finite-size charge corrections, 57 runs: 1 to 3 s each on 4 vCPUs, summing to 2.0 min.", "Our DFT code, r²SCAN single point, 3 runs (80 atoms, 1 k-point): from 25 s to 27 s (charged cell) on 4 vCPUs (Intel Xeon), summing to 79 s.", "Our DFT code, r²SCAN single point with band energies (20 atoms, 72 k-points, bands at 14 k-points): 15 s on 4 vCPUs (Intel Xeon).", "Its runs, timed or not, include those on the perfect crystal, and any on an element, but not those behind its hull of competing phases."]}}